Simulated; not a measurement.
{"formula": "LaAu3Sn", "space_group": "Cmcm", "property": "Mössbauer parameters", "of": {"nucleus": "119Sn"}, "method": {"name": "r²SCAN", "program": "dft", "known_error": "In our tests its isomer shifts missed 27 measured ones by 0.12 mm/s on average, and its splittings were typically a quarter off, and too large for tin(II)."}, "notes": ["The parameters are for atoms at rest. Velocities are for the γ ray of 23.87 keV. The splitting has the sign of eQVzz, for the excited level's tabulated quadrupole moment Q of −132 mb (Stone, IAEA, INDC(NDS)-0833, 2021).", "The isomer shift is against CaSnO₃ or SnO₂, from the density at the nucleus by a straight line that is fitted to the measured shifts of 27 sites. How well it ranks similar crystals hasn't been tested.", "Spin–orbit coupling is left out, which can move the gradients at and beside Au and Sn. In our tests it moved some heavy elements' by next to nothing, and Bi's in Bi₂Se₃ by over half."], "values": {"sites": {"Sn": {"isomer_shift_mm_per_s": 2.34, "quadrupole_splitting_mm_per_s": 1.05, "Vzz_1e21_V_per_m2": -12.3, "asymmetry": 0.43, "Vzz_axis": "along b (towards a neighbouring Au)"}}}, "structure": {"cell": {"a": 3.837, "b": 27.299, "c": 4.475}, "sites": [["La", "4c", 0, 0.0792, 0.25], ["Au", "4c", 0, 0.3718, 0.25], ["Au", "4c", 0, 0.4715, 0.25], ["Au", "4c", 0, 0.6927, 0.25], ["Sn", "4c", 0, 0.7941, 0.25]], "relaxed_in": "r²SCAN", "starting_structure": "a calculated one from the Alexandria database"}, "ground_state": {"method": "r²SCAN", "program": "dft", "energy_above_hull_meV_per_atom": 71, "magnetic_order": "none"}, "notes_on_the_results": {"notes": ["By Löwdin's projections, Sn's valence shell holds 1.72 s and 2.71 p electrons, of which the p orbital along the axis of Vzz holds 1.01 electrons, and the two across it 0.85 each on average. These counts move charge from anions to cations, so they compare only between sites with like neighbours, and to about 0.03 electron. In our tests an imbalance of under 0.2 electron followed the gradient poorly. In a few test crystals an s electron was worth about +3.6 mm/s of shift, and a p electron −0.4."]}, "run_times": {"this_property": ["r²SCAN single point with electric field gradients, 2 runs (10 atoms): 19 s (880 k-points) and 43 s (2,250 k-points) on 16 vCPUs (Intel Xeon).", "r²SCAN single point (10 atoms, 495 k-points): 23 s on 16 vCPUs (Intel Xeon).", "Together these used 23 vCPU-minutes."]}}